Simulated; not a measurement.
{"material": "amorphous Si₁₇Ge₁₀Se₇₃", "family": "chalcogenide glasses", "design": {"Ge": 10, "As": 0, "Sb": 0, "Si": 17, "Ga": 0, "chalcogens": {"Se": 100}}, "nominal_atomic_percent": {"Si": 17, "Ge": 10, "Se": 73.0}, "method": "A learned potential (a NEP fitted to r²SCAN-D3) cooled 16 melts of about 400 atoms from 1400 K at 0.5 K/ps in LAMMPS. The melts were cooled under 0.1 GPa, which was then released. The densities and neighbours are the potential's, at 300 K, over the 16 that stayed amorphous. The mean coordination counts an atom's neighbours, which lie within 1.18 times the sum of the covalent radii. The neighbours are counted in the same way. The rest are means over small cells, which the potential quenched faster. r²SCAN-D3 in the DFT code relaxed the atoms without spin, in a cell whose volume the potential had set, and HSE06 was run on the result. A gap lies between a cell's highest filled and lowest empty levels at Γ. The gap without tail states leaves about four orbitals per hundred atoms out of each band. The formation energy is from the elements' crystals, with no correction. The quench is many orders of magnitude faster than any real melt's, and the glass has no hydrogen or pores, so a deposited film may be denser or lighter. This composition may crystallise or unmix when it is really melted. In tests r²SCAN-D3 lowered the potential's resting cells by 20 to 75 meV/atom, so the potential's structures are approximate.", "check_against_measurements": {"summary": "This method's density was compared with 44 bulk chalcogenide glasses. It was 5% low on average and 12% low at worst, and a change between any two was off by 4.4% (root mean square). Between like glasses of one series it did no better than keeping the volume of an atom constant. The error follows the composition, for a reason that is unchecked. Ge–As–Se glasses with at most 25% Ge and at least 60% Se were 6 to 10% too light and GeS₂ 12%, while selenides with 33 to 40% Ge were within 2%, glasses with Ga within about 3%, and tellurides 0 to 5% too light. The number density is the same quantity over the known mean mass, so it has the same errors. No deposited film was compared, and nor was any gap, formation energy or coordination number.", "properties": {"density": {"bar": "met", "least_change_taken_as_resolved": "13%"}, "number density": {"bar": "met", "least_change_taken_as_resolved": "13%"}}}, "density_g_per_cm3": {"mean": 3.431, "standard_error": 0.014}, "atoms_per_nm3": {"mean": 29.651, "standard_error": 0.117}, "mean_coordination": {"mean": 2.544, "standard_error": 0.001}, "formation_energy_ev_per_atom": {"mean": -0.249, "standard_error": 0.007}, "r2scan_gap_ev": {"mean": 1.293, "standard_error": 0.158}, "r2scan_gap_without_tail_states_ev": {"mean": 1.919, "standard_error": 0.098}, "hse06_gap_ev": {"mean": 1.911, "standard_error": 0.167}, "hse06_gap_without_tail_states_ev": {"mean": 2.544, "standard_error": 0.114}, "each_glass_density_g_per_cm3": [3.398, 3.418, 3.386, 3.427, 3.485, 3.37, 3.407, 3.498, 3.511, 3.366, 3.42, 3.456, 3.395, 3.371, 3.543, 3.446], "neighbours": {"Ge": {"Si": {"number": 0.002, "distance_angstrom": 2.724}, "Se": {"number": 3.995, "distance_angstrom": 2.383}}, "Si": {"Ge": {"number": 0.001, "distance_angstrom": 2.724}, "Se": {"number": 4.0, "distance_angstrom": 2.293}}, "Se": {"Ge": {"number": 0.547, "distance_angstrom": 2.383}, "Si": {"number": 0.932, "distance_angstrom": 2.293}, "Se": {"number": 0.527, "distance_angstrom": 2.375}}}, "small_cells": {"asked": 6, "relaxed": 6, "with_hse06": 6, "whose_relaxation_ended_early": 0, "with_crystalline_order": 0}, "run_times": ["a learned potential's quench at 0.5 K/ps in LAMMPS, 4 melts to a run, 4 runs (400 atoms): 4,267 to 4,339 s each on 4 vCPUs (AMD EPYC).", "a learned potential's quench of 6 small cells in LAMMPS (81 atoms): 196 s on 4 vCPUs (AMD EPYC).", "r²SCAN-D3 relaxation, 6 runs (78 to 81 atoms): 252 to 1,234 s each on 16 vCPUs (AMD EPYC, Intel Xeon).", "r²SCAN-D3 single point, 6 runs (78 to 81 atoms): 9 to 31 s each on 16 vCPUs (AMD EPYC, Intel Xeon).", "HSE06 single point, 6 runs (78 to 81 atoms): 28 to 78 s each on 16 vCPUs (AMD EPYC, Intel Xeon)."]}